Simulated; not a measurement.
{"formula": "SrDyIO6", "space_group": "P-31c", "property": "relaxed structure and formation energy", "method": {"name": "r²SCAN", "program": "our DFT code", "known_error": "On compounds of trivalent lanthanides with 4f in the core in our tests, it missed measured volumes by 1.5% and five formation enthalpies by 0.1 eV per atom on average. Its competing phases and elements may have used any of our builds. Put on one zero, their energies agreed within 0.13 meV per atom in nine of ten, but about one magnetic run in fifty ended in another state."}, "notes": ["A learned potential took the relaxation's first steps, and DFT finished it. No distortion of lower symmetry was looked for, except any that an order of spins or orbitals brings, so the crystal may be unstable against one.", "The values with spin–orbit coupling rest on a further run, with no atom moved. All the others leave it out. In our tests on six compounds, our DFT code and VASP differed by 0.01 eV per atom on average in the coupling's effect on the formation energy.", "The hull is built from a list of measured and predicted phases of these elements, in the same method. Most of those were relaxed by a learned potential and then loosely by DFT, which in a few left the potential's cell as it was.", "Our list of phases has no other structure of this formula, so none was compared.", "Dy is calculated as trivalent, with its 4f electrons held in the core, so their moment and levels are left out. Its PAW file is pslibrary's, regenerated with an added f projector that was set by agreement with VASP.", "Holding 4f in the core leaves false steps in formation energy from one lanthanide to the next. In our tests against measurement, and relative to La₂O₃, the sesquioxides in plain r²SCAN are bound too weakly by 0.4 eV for each Pr, 0.25 for Nd and 0.1 for Sm, and too strongly by up to 0.1 for Tb to Er and 0.2 for Tm. Gd's and Lu's, with 4f in the valence, are 0.15 and 0.2 too weak on that scale. The steps are smaller in alloys. The energy above the hull mostly cancels these steps. A frozen 4f shell overstates the lanthanides' contraction. In our r²SCAN tests against measured cells, insulators' volumes were typically 2% too large with Pr or Nd and 1 to 2% too small with Dy to Tm, against 0.5% too large with Y, La or Lu.", "The gap in r²SCAN is usually too narrow, but the 4f levels that are left out, above all Pr's and Tb's, can really lie inside a wide gap, and make the real one narrower still.", "Its values with spin–orbit coupling are our DFT code's without it, plus the changes that VASP finds in r²SCAN, since our DFT code can't add it with our PAW files that hold 4f electrons in the core."], "structure": {"cell": {"a": 5.609, "c": 10.102}, "sites": [["Sr", "2b", 0, 0, 0], ["Dy", "2c", "1/3", "2/3", 0.25], ["I", "2d", "2/3", "1/3", 0.25], ["O", "12i", 0.0503, 0.3967, 0.6442]], "relaxed_in": "r²SCAN", "before_relaxation": {"source": "a calculated one from the Alexandria database", "space_group": "P-31c", "cell": {"a": 5.655, "c": 10.269}, "sites": [["Sr", "2b", 0, 0, 0], ["Dy", "2c", "1/3", "2/3", 0.25], ["I", "2d", "2/3", "1/3", 0.25], ["O", "12i", 0.0486, 0.3959, 0.6445]]}}, "values": {"formation_energy_eV_per_atom": -2.087, "energy_above_hull_meV_per_atom": 0, "band_gap_eV": 3.35, "gap_is_direct": false, "least_direct_gap_eV": 3.46, "density_g_per_cm3": 5.71, "volume_Å3_per_atom": 15.29, "magnetic_order_without_4f_moments": "none", "formation_energy_with_spin_orbit_eV_per_atom": -2.077, "band_gap_with_spin_orbit_eV": 3.35, "least_direct_gap_with_spin_orbit_eV": 3.44, "dimensions_of_bonding": 3, "is_polar": false, "nearest_neighbours_Å": {"I–O": 1.88, "Dy–O": 2.27, "Sr–O": 2.55}, "neighbours": {"Sr": "6 O at 2.55 Å [SrO₆ octahedron]", "Dy": "6 O at 2.27 Å", "I": "6 O at 1.88 Å [IO₆ octahedron]", "O": "1 I at 1.88 Å, 1 Dy at 2.27 Å and 1 Sr at 2.55 Å"}, "lowest_mixture_of_other_formulas": [{"formula": "Sr5I2O12", "space_group": "Pnma", "share_of_atoms": 0.422, "formation_energy_eV_per_atom": -2.079, "structure_is_by_analogy": true}, {"formula": "DyO(IO3)", "space_group": "Pca2_1", "share_of_atoms": 0.347, "formation_energy_eV_per_atom": -1.897, "structure_is_by_analogy": true}, {"formula": "Dy6IO12", "space_group": "R-3", "share_of_atoms": 0.169, "formation_energy_eV_per_atom": -3.202, "structure_is_from": "Alexandria"}, {"formula": "O2", "space_group": "C2/m", "share_of_atoms": 0.062, "formation_energy_eV_per_atom": -0.028, "structure_is_from": "the Materials Project"}], "energy_above_that_mixture_meV_per_atom": -9}, "notes_on_the_results": {"notes": ["Through its 6 O, Sr shares corners with 6 Dy and 6 I. Through its 6 O, Dy shares edges with 3 I, and corners with 6 Sr. Through its 6 O, I shares edges with 3 Dy, and corners with 6 Sr.", "The formation energy is relative to fcc Sr (ferromagnetic in r²SCAN, unlike the real metal; the moments lower that metal by about 8 meV per Sr atom), hcp Dy (taken without spin, though weak 5d moments would lower that metal by about 20 meV per atom in r²SCAN with 4f frozen), solid I₂ and O₂ molecules.", "The relaxed crystal is itself among the listed phases, one from Alexandria.", "No moments survive from a start with parallel spins.", "The band gap is indirect, from M to Γ. The least direct gap lies at Γ.", "In VASP's r²SCAN, the gap with spin–orbit coupling is 3.33 eV, against 3.33 eV without it."]}, "run_times": {"relaxation_and_ground_state": ["The learned potential PET-OMat, first guess at the structure, which DFT may not use (18 atoms): 8 s on 4 vCPUs (AMD EPYC).", "Our DFT code, r²SCAN single point, 2 runs (18 atoms): 14 s (48 k-points, spin-polarised) and 16 s (196 k-points) on 4 vCPUs (Intel Xeon).", "Our DFT code, r²SCAN relaxation (18 atoms, 48 k-points, 6 steps): 25 s on 4 vCPUs (Intel Xeon).", "Our DFT code, r²SCAN single point with band energies, 2 runs (18 atoms, 48 k-points): 15 s (bands at 9 k-points) and 19 s (bands at 36 k-points) on 4 vCPUs (Intel Xeon)."]}}